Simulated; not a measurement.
{"formula": "ZrTiMnIr", "space_group": "F-43m", "property": "optical response and colour of a metal", "method": {"name": "r²SCAN", "program": "dft", "known_error": "In our tests on 21 metals, its reflectance near 633 nm missed the measured one by 4 percentage points in the median, but by 19 to 28 in copper, TiN and AuAl₂, and in an earlier test by 38 in VN."}, "notes": ["The spectrum is that of independent particles, without local fields or spin–orbit coupling. The free electrons' damping isn't calculated, but taken as 0.1 eV. The transitions between bands are smeared by 0.1 eV, and their lifetimes, which would smooth peaks and dips, are left out.", "A reflectance is a flat surface's at normal incidence, and the colour is that of its mirror reflection in daylight. They and ε are means over polarisations. The film is free-standing and has that mean ε, and the sunlight is AM1.5G. The sphere is far smaller than the wavelength, and a value for a range is a mean over photon energy.", "The lowest plasmon is taken as the first energy at which ε₁ rises through zero with an ε₂ under 2, or under 5 if that zero is sharp. The strongest peak of energy loss can lie far higher. Over 8 eV ε₁ often grazes zero, so the plasmon can be many eV wide, and another zero could have counted. Its energy hasn't been tested against measurement."], "caution": "The crystal's structure or ground state is in some doubt; see the notes after the results.", "structure": {"cell": {"a": 6.28}, "sites": [["Zr", "4a", 0, 0, 0], ["Ti", "4b", 0.5, 0.5, 0.5], ["Mn", "4c", 0.25, 0.25, 0.25], ["Ir", "4d", 0.75, 0.75, 0.75]], "relaxed_in": "r²SCAN", "starting_structure": "a calculated one from the Alexandria database"}, "values": {"unscreened_plasma_energy_of_free_electrons_eV": 2.97, "lowest_plasmon_eV": 14.05, "interband_onset_eV": null, "reflectance_percent": {"450 nm": 64, "550 nm": 61, "633 nm": 57, "650 nm": 57}, "permittivity_at_633_nm": {"ε1": 16, "ε2": 33}, "interband_ε2": {"0.5 eV": 37, "0.75 eV": 25, "1 eV": 23, "1.25 eV": 23, "1.5 eV": 28, "2 eV": 33, "3 eV": 22, "5 eV": 16}, "colour_CIELAB": {"L*": 82, "a*": -2, "b*": -3, "C*": 4}, "sunlight_absorbed_by_an_opaque_piece_percent": 42, "daylight_through_a_10_nm_film_percent": 10, "absorption_of_a_small_sphere_in_water_um2_per_um3": {"400 to 700 nm": 7.7, "700 to 1350 nm": 2.8}, "mean_interband_ε2_from_800_to_2500_nm": 25}, "ground_state": {"method": "r²SCAN", "program": "dft", "energy_above_hull_meV_per_atom": 131, "magnetic_order": "none", "kind_of_order_is_decided_in_this_method": false}, "notes_on_the_results": {"notes": ["The mean ε₁ first rises through zero at 0.65 eV, but with an ε₂ of 30 that is too damped to count as a plasmon. The lowest zero that is sharp, or has little loss, is the plasmon at 14.05 eV.", "Up to 8 eV, the mean ε₂ of the transitions between bands has local peaks of 41 at 2.4 eV and 20 at 5.3 eV. It is already over 1 at 0.3 eV, the lowest energy that is looked at, so no onset is given. A clear window, in which it stays under 1 just above the plasmon, is looked for only where the plasmon lies under 5 eV.", "Between 0.5 and 5 eV, a small sphere of it in water absorbs with its most prominent peak at 3.92 eV, where its cross-section for each volume is 41 μm² per μm³ and ε is −0.85 + 9.5i. The sphere's plasmon needs ε₁ near −3.5 and a small ε₂.", "The remaining notes are on the crystal's structure and ground state.", "A rougher run with a net moment of 1 μB held in the primitive cell lay 7.7 meV per atom lower, so a state with moments probably lies lower."]}, "run_times": {"this_property": ["r²SCAN single point with independent-particle optics (4 atoms, 1,024 k-points, 68 bands, k·p interpolation between the k-points): 35 s on 4 vCPUs (Intel Xeon)."]}}